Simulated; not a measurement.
{"formula": "BaMg2S3", "space_group": "Immm", "property": "effective masses", "method": {"name": "r²SCAN without spin–orbit coupling or phonons, as the bare bands' conductivity masses, averaged over each edge's carriers at 300 K", "program": "The DFT code and BoltzTraP2 26.3.1", "known_error": "In our tests against HSE06 with spin–orbit coupling, r²SCAN's mean masses were 8% off for the electrons of 12 semiconductors and 13% off for the holes of nine, which were mostly too light."}, "notes": ["A carrier's mass is the harmonic mean over directions.", "The distance to the next band is the least at one k-point, among the states within 0.1 eV of the edge.", "Coordinates of k are in the reciprocal axes of the conventional cell.", "The remaining notes are on the crystal's structure and ground state.", "The gap in r²SCAN is typically 20 to 30% too narrow, by our tests."], "structure": {"cell": {"a": 4.102, "b": 5.214, "c": 12.988}, "sites": [["Ba", "2a", 0, 0, 0], ["Mg", "4i", 0, 0, 0.3098], ["S", "2c", 0.5, 0.5, 0], ["S", "4j", 0.5, 0, 0.1996]], "relaxed_in": "r²SCAN", "starting_structure": "a calculated one from the Alexandria database"}, "values": {"electron_mass_mₑ": 0.47, "electron_masses_by_direction_mₑ": {"along a": 0.35, "along c": 0.51, "along b": 0.63}, "electron_density_of_states_mass_mₑ": 0.47, "effective_density_of_conduction_states_at_300_K_per_cm3": 8.2e+18, "conduction_bottom_at": "zone-boundary point k = (0, 0, 1)", "distance_to_the_next_conduction_band_eV": 1.25, "hole_mass_mₑ": 0.62, "hole_masses_by_direction_mₑ": {"along b": 0.35, "along c": 0.82, "along a": 1.3}, "hole_density_of_states_mass_mₑ": 0.68, "effective_density_of_valence_states_at_300_K_per_cm3": 1.4e+19, "valence_top_at": "Γ", "distance_to_the_next_valence_band_eV": 0.31}, "ground_state": {"method": "r²SCAN", "program": "dft", "energy_above_hull_meV_per_atom": 23, "magnetic_order": "none"}, "run_times": {"this_property": ["r²SCAN single point with band energies, 4 runs (6 atoms, 72 k-points): from 8 s (bands at 53 k-points) to 12 s (bands at 227 k-points) on 4 vCPUs (AMD EPYC), summing to 41 s.", "r²SCAN single point with band energies, 2 runs (6 atoms, 72 k-points, bands at 320 k-points): 7 s each on 16 vCPUs (AMD EPYC).", "BoltzTraP2, band interpolation and Boltzmann transport (6 atoms, 3 bands, 543 irreducible k-points): 32 s on 4 vCPUs (AMD EPYC).", "Together these used 8.6 vCPU-minutes."]}}